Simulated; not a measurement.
{"formula": "MnAlSi", "space_group": "I4mm", "property": "Seebeck coefficient against doping and temperature", "of": {"carriers": "holes"}, "method": {"name": "Boltzmann equation at a constant relaxation time, on HSE06's bands with spin–orbit coupling, as our own script fitted them to its levels and r²SCAN's", "program": "The DFT code and BoltzTraP2 26.3.1", "known_error": "In our tests on 16 doped crystals with gaps under 1 eV in r²SCAN, it missed 66 measured coefficients by 20 μV/K in the median, and nine in ten by under 70."}, "notes": ["BoltzTraP2 interpolated the bands from 365 k-points that symmetry leaves distinct, and misses further points near the edges by about 1 meV.", "In an intermetallic compound of a transition metal, HSE06 can make the gap far too wide.", "Each mass is that of one parabolic band with as many holes and the same conductivity or Seebeck coefficient.", "While one sign of carrier conducts, the coefficient depends on how the relaxation time changes with energy, and not on its length. The second set of values has scattering in proportion to the density of states, which in doped crystals missed measurements by more, nearly always falling short, and sometimes had the wrong sign.", "Doping only moves the Fermi level in the static crystal's bands, which is crude at 10²¹ per cm³. Phonon drag and polarons are left out, and whether the crystal can be so doped or so heated isn't calculated.", "The remaining notes are on the crystal's structure and ground state.", "In an intermetallic compound, boride, carbide or silicide of a transition metal, the gap in r²SCAN can be too wide as well as too narrow."], "caution": "Some of these results are doubtful; see the notes after them.", "values": {"net_doping_per_cm3": [1e+18, 1e+19, 1e+20, 1e+21], "seebeck_coefficient_microvolt_per_K": {"300 K": [640, 442, 249, 88], "600 K": [736, 538, 341, 162], "900 K": [804, 606, 409, 222]}, "seebeck_coefficient_with_scattering_by_density_of_states_microvolt_per_K": {"300 K": [583, 386, 201, 53], "600 K": [674, 476, 280, 96], "900 K": [731, 532, 335, 143]}, "seebeck_coefficient_by_axis_microvolt_per_K": {"a": {"300 K": [637, 439, 245, 82], "600 K": [728, 529, 333, 152], "900 K": [793, 595, 398, 210]}, "c": {"300 K": [788, 591, 397, 156], "600 K": [852, 654, 454, 246], "900 K": [895, 697, 498, 299]}}, "conductivity_over_relaxation_time_1e18_per_ohm_m_s": {"300 K": [0.022, 0.22, 2.2, 21], "600 K": [0.019, 0.19, 1.9, 17], "900 K": [0.014, 0.14, 1.4, 13]}, "conductivity_over_relaxation_time_by_axis_1e18_per_ohm_m_s": {"a": {"300 K": [0.033, 0.33, 3.2, 29], "600 K": [0.027, 0.27, 2.7, 23], "900 K": [0.019, 0.19, 1.9, 17]}, "c": {"300 K": [0.0015, 0.015, 0.17, 4.7], "600 K": [0.0039, 0.039, 0.41, 5.2], "900 K": [0.0047, 0.047, 0.47, 5.0]}}, "fermi_level_below_the_valence_band_top_eV": {"300 K": [-0.12, -0.06, 0.0, 0.11], "600 K": [-0.31, -0.19, -0.07, 0.08], "900 K": [-0.54, -0.36, -0.18, 0.01]}, "conductivity_mass_in_electron_masses": {"300 K": [1.3, 1.3, 1.3, 1.3], "600 K": [1.5, 1.5, 1.5, 1.6], "900 K": [2.0, 2.0, 2.0, 2.2]}, "seebeck_mass_in_electron_masses": {"300 K": [3.1, 3.1, 3.1, 3.1], "600 K": [3.3, 3.3, 3.3, 3.4], "900 K": [3.7, 3.7, 3.7, 3.9]}, "highest_power_factor_over_relaxation_time_1e10_W_per_m_K2_s": {"300 K": 18, "600 K": 45, "900 K": 63}, "doping_at_that_power_factor_per_cm3": {"300 K": 5e+20, "600 K": 1e+21, "900 K": 1e+21}, "seebeck_coefficient_at_that_power_factor_microvolt_per_K": {"300 K": 134, "600 K": 162, "900 K": 222}, "gap_of_these_bands_eV": 2.0}, "structure": {"cell": {"a": 2.998, "c": 7.925}, "sites": [["Mn", "2a", 0, 0, 0], ["Al", "2a", 0, 0, 0.3272], ["Si", "2a", 0, 0, 0.6419]], "relaxed_in": "r²SCAN", "starting_structure": "a calculated one from the Alexandria database"}, "ground_state": {"method": "r²SCAN", "program": "dft", "energy_above_hull_meV_per_atom": 30, "magnetic_order": "none"}, "notes_on_the_results": {"notes": ["The bands are r²SCAN's, corrected by a fit to HSE06's own levels at 98 k-points. Near the edges the fit misses a point that is left out of it by about 11 meV, on average.", "The bands have a gap of 2.00 eV, against a gap of 0.85 eV in r²SCAN with spin–orbit coupling.", "Within 0.3 eV of their top, the valence bands have maxima at the zone-boundary point k = (0, 0, 1) (one valley), at a point near k = (0.2, 0.2, 0) (4 valleys, with one spin, 0.06 eV lower), at a point near k = (0.2, 0.2, 0) (4 valleys, with one spin, 0.08 eV lower) and at a point near k = (0.35, 0, 1) (4 valleys, 0.24 eV lower). Here k is in the reciprocal axes of the conventional cell. Valleys with a barrier of under 15 meV between them count as one. Where the coupling parts the spins, a valley that is named for a point may lie beside it.", "The values without an axis are for grains of all orientations side by side. It can conduct under 5% as well along c as it does at best, so the coefficient there is of little use.", "The highest power factor is sought among the dopings of 10¹⁷ to 10²¹ per cm³ that give the coefficient the carriers' own sign, and leave the Fermi level within 0.5 eV of the gap. At 600 and 900 K it is still rising at one of those limits.", "The remaining notes are on the crystal's structure and ground state.", "The crystal lies 30 meV per atom above another structure of this formula, one from our own calculations in space group P4/nmm."]}, "run_times": {"this_property": ["r²SCAN+SOC single point with band energies, 6 runs (3 atoms, 512 k-points): from 6 s (bands at 35 k-points) to 18 s (bands at 195 k-points) on 4 vCPUs (AMD EPYC), summing to 69 s.", "Gaussian-process model of a hybrid's correction to the bands, 4 runs: 1 to 3 s each on 4 vCPUs (AMD EPYC), summing to 8 s.", "HSE06+SOC single point with band energies, 3 runs (3 atoms, 243 k-points, light settings): from 21 s (bands at 20 k-points) to 32 s (bands at 28 k-points) on 16 vCPUs (AMD EPYC), summing to 84 s.", "BoltzTraP2, band interpolation and Boltzmann transport (3 atoms, 12 bands, 365 irreducible k-points): 13 s on 4 vCPUs (AMD EPYC).", "BoltzTraP2, band interpolation and search for valleys (3 atoms, 12 bands, 365 irreducible k-points): 6 s on 4 vCPUs (AMD EPYC).", "Together these used 29 vCPU-minutes."]}}